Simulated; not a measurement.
{"formula": "Nd(SO4)(OH)", "space_group": "P2_1/c", "property": "point defect", "of": {"defect": "La on Nd's site"}, "method": {"name": "r²SCAN supercell at one k-point, searched from several starting structures in PBEsol, corrected for its size, and set against HSE06's band edges", "program": "VASP 6.6.1, with our DFT code for the band edges and the permittivity, and pydefect 0.10.1 for the correction"}, "notes": ["Charges from +2 to −4 were calculated, in a supercell of 128 atoms whose images lie 9.6 Å apart. There, at one mean-value k-point, away from Γ, VASP relaxed 26 defect structures with PBEsol, and then, with r²SCAN, the best at each charge that the defect held. A relaxation stops, often at its first step in the second functional, once it is predicted to gain under 4 meV more in the first or 8 meV in the second, and that gain is counted. One that runs out of steps may have up to 50 meV left. The size correction (after Kumagai and Oba) uses a static permittivity of 7.7 to 10.5 by axis.", "Aligned by the mean electrostatic potential, HSE06's valence-band top lies 0.83 eV below r²SCAN's, and its conduction-band bottom 0.35 eV above r²SCAN's, whose gap is 6.21 eV with the supercell's settings. The 4f electrons of Nd are held in the core, so any band edge, level or trapping that they would bring is left out. Unless it is said below, a deep level stays put while those edges move, so its depth changes by that edge's shift.", "Where La has a partly filled d or f shell, its levels are less sure, since r²SCAN misplaces such a shell.", "H₂ and O₂ are taken as no richer than at 1000 K and 1 bar, and all else is at 0 K.", "The remaining notes are on the crystal's structure and ground state.", "Nd is calculated as trivalent, with its 4f electrons held in the core, so their moment and levels are left out. Its PAW file is pslibrary's, regenerated with an added f projector that was set by agreement with VASP.", "The gap in r²SCAN is usually too narrow, but the 4f levels that are left out, above all Pr's and Tb's, can really lie inside a wide gap, and make the real one narrower still."], "caution": "Some of these results are doubtful; see the notes after them.", "structure": {"cell": {"a": 4.491, "b": 12.491, "c": 7.043, "beta": 111.34}, "sites": [["Nd", "4e", 0.1642, 0.0644, 0.3019], ["H", "4e", 0.2101, 0.6543, 0.9742], ["S", "4e", 0.4052, 0.1455, 0.8869], ["O", "4e", 0.198, 0.0687, 0.9488], ["O", "4e", 0.2278, 0.2455, 0.8185], ["O", "4e", 0.2363, 0.5852, 0.0413], ["O", "4e", 0.3014, 0.6654, 0.4386], ["O", "4e", 0.4717, 0.0963, 0.7157]], "relaxed_in": "r²SCAN", "starting_structure": "a measured one from the Crystallography Open Database"}, "values": {"host_band_gap_eV": 7.38, "stable_charges": [0], "further_charges_may_be_stable": true, "transition_levels": [], "formation_energy_with_fermi_level_at_valence_band_top_eV": {"0": 0.0}, "formation_energy_with_fermi_level_in_mid_gap_eV": 0.0, "growth_for_these_energies": {"favours_the_defect": "most", "chemical_potentials_from_elements_at_0_K_eV": {"La": -6.68, "Nd": -6.46}, "in_equilibrium_with": ["solid La(SO₄)(OH) (structure by analogy)"]}}, "ground_state": {"method": "r²SCAN", "program": "our DFT code", "energy_above_hull_meV_per_atom": 0, "magnetic_order_without_4f_moments": "none"}, "notes_on_the_results": {"notes": ["At a charge of 0, it has 9 O at 2.42 to 2.79 Å and 1 H at 2.95 Å, where Nd had 9 O at 2.39 to 2.76 Å and 1 H at 2.90 Å. At a charge of −2, it has 9 O at 2.25 to 2.95 Å, where Nd had 9 O at 2.39 to 2.76 Å and 1 H at 2.90 Å (of which 1 H is now 4.88 Å away), and one H atom has moved 2.2 Å away from the defect's site. At a charge of −3, with one unpaired electron and 88% of the atoms' spin on two Nd, it has 8 O at 2.25 to 2.73 Å, where Nd had 9 O at 2.39 to 2.76 Å and 1 H at 2.90 Å (of which 1 H is now 4.82 Å away and 1 O is now 2.97 Å away), and one H atom has moved 2.1 Å away from the defect's site. At a charge of +1 the defect has the localised hole. 81% of its orbital is on one O, with 8% on another O nearby. The first O's bond to H, of 0.97 Å, lengthens by 0.02 Å, its 2 bonds to Nd, of 2.44 Å, lengthen by between 0.15 and 0.49 Å, and its bond to La, of 2.58 Å, lengthens by 0.30 Å. The O moves 0.34 Å relative to those neighbours.", "The following capture's numbers are only for information, and aren't settled, since the energy of one of its two charges isn't. At a charge of +1 the defect can capture an electron from the conduction-band bottom, which frees 6.30 eV. The atoms then move, by 5.4 amu^½ Å in mass-weighted distance, and give 1.92 eV to phonons, so the emission peaks at 4.37 eV. Of that relaxation, 0.37 eV is the correction for the cell's size, mostly for the ions' polarisation beyond it. The motion and its forces are only those within the cell. By the forces that set off that motion, the phonons' mean energy is 69 meV, and so the Huang–Rhys factor is 28. That makes the band 0.86 eV wide at half its height in the cold, and 0.92 eV at 300 K. The two states' parabolas cross 2.5 eV up, which is the classical barrier to capture without light. Any error in HSE06's gap passes into these energies.", "At a charge of −3 the last electron lies on the host, is repelled by the defect, and is bound by less than the conduction-band bottom moves from r²SCAN to HSE06, so that charge isn't counted. At a charge of −2, but for the move of the conduction-band bottom to HSE06's, electrons are bound hardly more deeply than in the perfect crystal, if at all, and may lie on the host. So that charge isn't counted. A hole traps itself beside it by 1.09 eV, and in the perfect crystal by 1.08 eV, so the defect hardly binds it, and the energy and levels at a charge of +1 aren't counted. Whether a charge more negative than 0 is stable isn't known, since that turns on an energy that this method can't give.", "These numbers aren't settled, and are only for information. With the Fermi level at the valence-band top, the formation energy came out at 0.54 eV at a charge of +2, −1.08 eV at +1, 6.93 eV at −1, 12.19 eV at −2 and 19.42 eV at −3. A localised carrier's energy is from an orbital of the distorted cell without it, and moves with its band edge from r²SCAN to HSE06. Counted from the valence-band top, the runs put the level (+1/0) at 1.09 eV, the level (0/−2) at 6.10 eV and the level (−2/−3) at 7.23 eV.", "An electron that might trap itself beside it wasn't sought. This La has its usual valence at a charge of 0, so at −2 and −3 the last electrons may be trapped on the host's atoms beside it. Only the nearest neighbours are listed, so longer bonds may be left out. HSE06 often makes so wide a gap too narrow, by a few tenths of an eV or, in the widest, by over 2 eV, so levels may lie further from one edge or both than is given, and one just inside the true gap may be missed. The edges' error also passes into the formation energies of charged states, and of those with a shallow or localised carrier."], "on_the_method": {"known_error": "This sort of defect wasn't checked systematically, but donors' levels deeper than 0.1 eV were 0.4 eV from measured ones on average, and anion vacancies' 0.6 eV; formation energies were 0.5 eV off for Schottky and Frenkel pairs, nearly all in halides, and a like calculation of neutral oxygen vacancies was 0.8 eV off."}}, "run_times": {"this_property": ["Our DFT code, r²SCAN single point (32 atoms, 24 k-points): 28 s on 4 vCPUs (Intel Xeon).", "Our DFT code, HSE06 single point with band energies (32 atoms, 12 k-points, bands at 4 k-points): 2.2 min on 16 vCPUs (Intel Xeon).", "Our DFT code, r²SCAN single point with band energies (32 atoms, 56 k-points, bands at 4 k-points): 10 s on 16 vCPUs (Intel Xeon).", "Our DFT code, r²SCAN DFPT Γ-point phonons, permittivity and Born charges with their ground state (32 atoms, 24 k-points): 18 min on 16 vCPUs (Intel Xeon).", "pydefect, finite-size charge corrections, 32 runs: 2 to 5 s each on 4 vCPUs, summing to 97 s.", "Its runs, timed or not, include those on the perfect crystal, and any on an element, but not those behind its hull of competing phases."]}}